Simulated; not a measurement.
{"formula": "Sr2LaRuO6", "space_group": "C2/m", "property": "refractive index and optical absorption", "method": {"name": "r²SCAN by independent particles, moved to HSE06's gap, without excitons, local fields, phonons or spin–orbit coupling", "program": "dft", "known_error": "We have no test on magnets, and in our tests on 54 other crystals with direct gaps over 1.2 eV, it missed the refractive index measured below the gap by 3% on average."}, "notes": ["In a magnet one shift for all transitions is crude, and those within an ion's own shell, which colour many such crystals, are missing. r²SCAN misplaces the f levels of La, so the transitions from or to them are unreliable.", "The onsets share the error of HSE06's gap. In our one test on a magnet of a 4d or 5d metal HSE06's gap was about 2 eV wider than the measured one, and in 44 magnetic insulators of 3d metals it missed by 0.7 eV on average.", "The remaining notes are on the crystal's structure and ground state.", "r²SCAN can choose the wrong magnetic order, or give one to a crystal that really has none."], "caution": "The crystal's structure or ground state is in some doubt; see the notes after the results.", "structure": {"cell": {"a": 10.075, "b": 5.885, "c": 5.99, "beta": 123.88}, "sites": [["Sr", "4i", 0.2434, 0, 0.7245], ["La", "2a", 0, 0, 0], ["Ru", "2d", 0, 0.5, 0.5], ["O", "4i", 0.2786, 0, 0.1803], ["O", "8j", 0.0572, 0.2672, 0.3345]], "relaxed_in": "r²SCAN", "starting_structure": "a guess, made by putting other elements into a structure that a learned potential had relaxed, and scaling its cell"}, "values": {"refractive_index_at_long_wavelengths": 2.19, "electronic_permittivity": 4.82, "refractive_index_at_589_nm": 2.31, "refractive_index_at_589_nm_by_polarisation": {"at 37° from c": 2.29, "at 37° from b": 2.32, "at 60° from c": 2.33}, "birefringence_at_long_wavelengths": 0.033, "birefringence_at_589_nm": 0.047, "abbe_number": null, "onset_of_direct_absorption_at_1_per_μm_eV": 3.0, "onset_above_band_gap_eV": 0.47, "onset_of_direct_absorption_at_10_per_μm_eV": 3.17, "direct_absorption_at_589_nm_per_μm": 0, "efficiency_of_an_ideal_solar_cell_0.5_μm_thick_by_direct_absorption_percent": 4.7}, "ground_state": {"method": "r²SCAN", "program": "dft", "energy_above_hull_meV_per_atom": 36, "magnetic_order": "antiferromagnetic"}, "notes_on_the_results": {"notes": ["Every transition is moved up by 1.28 eV, which makes the least direct gap 2.65 eV, as in HSE06. The band gap in HSE06 is 2.53 eV, and without phonons nothing is absorbed between the two.", "The transition across r²SCAN's least direct gap is forbidden or nearly so: its Kane energy 2|p|²/m is under 0.01 eV. No transition at that point up to 3.0 eV higher has a mean Kane energy of 1 eV.", "Direct absorption that is under 1 per μm, but can still matter in a thick piece, begins at the least direct gap of 2.65 eV.", "Some polarisation reaches 1 per μm at 2.93 eV, and at 3.05 eV all of them do, a spread of 0.12 eV. The first polarisation lies at 22° from b and the last at 16° from c, 87° apart.", "Up to 10 eV, the mean ε₂, smoothed by 0.1 eV, has peaks of 3.3 at 3.3 eV, 5.1 at 4.5 eV, 5.2 at 7.0 eV and 5.9 at 8.6 eV.", "The mean index rises by 0.1228 from 656 to 486 nm, for an Abbe number of 10.7, which doesn't count, since the crystal absorbs at or near those wavelengths.", "Sunlight (AM1.5G) offers 5.9 mA/cm² above the band gap of 2.53 eV, of which a film 500 nm thick on a mirror, with no reflection at its front, absorbs 2.3 by direct transitions. With only the radiative loss of a perfect absorber with that gap, a film's efficiency would be 4.7%.", "The remaining notes are on the crystal's structure and ground state.", "Another structure of this formula, one built by analogy with a form of Sr₂GdRuO₆, in space group P2_1/c, lies 11 meV per atom below the crystal.", "Without a U, the gap in r²SCAN of a compound with moments on an open d shell can be several times too narrow.", "The ground state leaves out spin–orbit coupling, which is strong on Ru, and can change or remove the moments, and with them the order and any gap."]}, "run_times": {"this_property": ["HSE06 single point with band energies (20 atoms, 24 k-points, bands at 6 k-points, spin-polarised): 36 s on 16 vCPUs (AMD EPYC).", "r²SCAN single point with independent-particle optics (20 atoms, 140 k-points, 200 bands, k·p interpolation between the k-points, spin-polarised): 2.1 min on 16 vCPUs (AMD EPYC).", "r²SCAN single point with independent-particle optics (20 atoms, 140 k-points, 1 k-point for the optics, 81 empty bands, spin-polarised): 67 s on 16 vCPUs (AMD EPYC).", "Together these used 61 vCPU-minutes."]}}